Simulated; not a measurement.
{"reaction": "Ga(allyl)Me2 → GaMe2 + allyl", "what": "Loss of allyl from (allyl)dimethylgallium as a radical, in the gas", "ligands": {"allyl": "allyl", "Me": "methyl"}, "about": "Each species is calculated as one uncharged molecule in vacuum, in its lowest form found, whatever its form in a real solid, liquid or vapour. Molecules are chosen to fill series, and some have never been made.", "series": ["Loss of allyl from M(allyl)Me2 as a radical, in the gas", "Loss of X from GaMe2X as a radical, in the gas", "Loss of allyl from Ga(allyl)Z2 as a radical, in the gas"], "method": {"program": "The DFT code, in Gaussian basis sets, with all electrons and scalar relativity (X2C).", "structures": "Shapes, conformers and spins were searched with the learned potential OrbMol-v2. The lowest few of each spin were then relaxed in PBE0-D3(BJ), which also gave the harmonic vibrations. That used x2c-TZVPPall on C and H, and the energies' basis on other atoms.", "energies": "Single points on those structures, each with a search for lower electronic states, in x2c-TZVPPall (quadruple zeta from K on) with added diffuse functions, and with no counterpoise correction. Open shells are unrestricted, and so is a singlet where that lowers it. Each species has the spin that is lowest in ωB97M-V, which is the main method. ωB97M(2) is a double hybrid.", "CCSD(T)": "On restricted Hartree–Fock orbitals, in x2c-TZVPPall, plus MP2's change on going to x2c-QZVPPall with added diffuse functions. Hf to Hg instead have cc-pwCVTZ-PP and cc-pwCVQZ-PP, with core potentials. The valence is correlated, with any shells just under it, and the rest is frozen. It isn't extrapolated to a complete basis. Where CCSD(T)'s reference wasn't Hartree–Fock's lowest determinant, both runs of MP2 kept that reference, by maximum overlap. ", "thermal_terms": "An ideal gas at 1 bar, of rigid rotors with PBE0-D3(BJ)'s unscaled harmonic vibrations. The entropy of modes under about 100 cm⁻¹ is damped by Grimme's formula. Only one conformer counts, so entropies and free energies of floppy molecules are rough. All the methods share these terms, and the spin–orbit shift.", "charges_and_bond_orders": "Intrinsic charges and spin populations come from the DFT code's own form of intrinsic atomic orbitals, and bond orders are Wiberg–Mayer indices in similar orbitals.", "spin_orbit_coupling": "Only degenerate radicals' first-order lowering is counted, from their PBE0 orbitals, or for a free atom from the DFT code's built-in PBE atom."}, "check_against_measurements": "This reaction counts as unchecked, as the check had too few cases like it. On 36 measured main-group bond enthalpies (nearly all to H, halogens or alkyls, and none of them to Ga or In), ωB97M-V is off by a mean of 10 kJ/mol (3.1%), and passes the marks that were set beforehand.", "check_of_the_search": "Of 139 random reactions that were searched again, with 2.5 times the effort and other random starts, 0 of 263 species and 2 of 32 saddles came out over 4 kJ/mol lower. The largest fall in a barrier was 41 kJ/mol (13%). The reaction enthalpies moved by a mean of 0.1 kJ/mol (0.04%). That leaves out 1 whose repeat hadn't ended.", "doubts": ["Some of these results are doubtful; see the notes after them."], "products_less_reactants": {"enthalpy_at_298_K_kJ_per_mol": {"ωB97M-V": 250.3, "PBE0-D3(BJ)": 239.4, "r²SCAN-D4": 225.3, "ωB97M(2)": 257.8, "CCSD(T)": 256.9}, "agreement": "The 5 values agree on its sign. They span 33 kJ/mol, or 13% of ωB97M-V's.", "its_parts_kJ_per_mol": {"ωB97M-V electronic energy": 262.4, "spin–orbit shift": 0.0, "PBE0-D3(BJ) zero-point energy": -13.3, "heating to 298 K": 1.2}, "PBE0-D3(BJ)_entropy_at_298_K_J_per_mol_K": 160, "ωB97M-V_Gibbs_energy_at_1_bar_kJ_per_mol": {"298 K": 202, "500 K": 168, "700 K": 134}, "D3(BJ)_dispersion's_part_of_PBE0's_value_kJ_per_mol": 10.1}, "the_broken_bond_in_PBE0-D3(BJ)": {"ligand": "allyl", "binds": "by 1 of its 3 possible donor atoms", "distances_Å": {"Ga–C": [1.991, 2.582, 3.221]}, "sum_of_those_bonds'_orders": 0.95, "relaxed_force_constant_N_per_m": 200, "ligand's_intrinsic_charge_e": -0.31, "ligand's_Bader_charge_e": -0.46, "electronic_energy_to_part_the_unrelaxed_fragments_kJ_per_mol": 303, "their_relaxation_afterwards_kJ_per_mol": {"the rest": -2, "the ligand": -50}}, "ceilings_on_the_rate": {"method": "A rough ceiling, as no path was searched: the equilibrium constant, times the rate at which the two products would rejoin if every collision of hard spheres 5 Å across did so, and at most kT/h. A barrier to rejoining, a change of spin or the need to line up makes the real rate lower, perhaps by powers of ten. It's the forward rate alone, in the high-pressure limit, so a small molecule at a reactor's pressure can be far slower, and a surface far faster. The rates aren't checked against measurements, and an error of 10 kJ/mol changes one 8-fold at 300 °C. The methods share their entropies, whose error can be tenfold too, and isn't in the spread.", "200 °C": {"log10_of_the_rate_per_s": {"ωB97M-V": -9.2, "PBE0-D3(BJ)": -8.0, "r²SCAN-D4": -6.4, "ωB97M(2)": -10.0, "CCSD(T)": -9.9}, "spread_across_methods_in_powers_of_ten": 3.6, "in_ωB97M-V": {"set_by": "the products' parting", "ΔH_kJ_per_mol": 249, "log10_of_the_prefactor_of_exp(−ΔH/RT)_per_s": 18.3}}, "300 °C": {"log10_of_the_rate_per_s": {"ωB97M-V": -4.4, "PBE0-D3(BJ)": -3.4, "r²SCAN-D4": -2.1, "ωB97M(2)": -5.1, "CCSD(T)": -5.0}, "spread_across_methods_in_powers_of_ten": 3.0, "in_ωB97M-V": {"set_by": "the products' parting", "ΔH_kJ_per_mol": 248, "log10_of_the_prefactor_of_exp(−ΔH/RT)_per_s": 18.3}}, "400 °C": {"log10_of_the_rate_per_s": {"ωB97M-V": -1.0, "PBE0-D3(BJ)": -0.1, "r²SCAN-D4": 1.0, "ωB97M(2)": -1.6, "CCSD(T)": -1.5}, "spread_across_methods_in_powers_of_ten": 2.5, "in_ωB97M-V": {"set_by": "the products' parting", "ΔH_kJ_per_mol": 247, "log10_of_the_prefactor_of_exp(−ΔH/RT)_per_s": 18.2}}}, "species": [{"species": "Ga(allyl)Me2", "name": "(allyl)dimethylgallium", "formula": "C5H11Ga", "spin": "singlet", "starts_relaxed": {"by the learned potential": 32, "by DFT, until clearly higher": 3}, "in_PBE0-D3(BJ)": {"bonds_to_the_centre": [{"ligand": "allyl", "count": 1, "binds": "by 1 of its 3 possible donor atoms", "distances_Å": {"Ga–C": [1.991, 2.582, 3.221]}, "sum_of_those_bonds'_orders": 0.95, "relaxed_force_constant_N_per_m": 200, "ligand's_intrinsic_charge_e": -0.31}, {"ligand": "Me", "count": 2, "distances_Å": {"Ga–C": 1.96}, "bond_order": 0.88, "relaxed_force_constant_N_per_m": 230, "ligand's_intrinsic_charge_e": -0.31}], "angles_degrees": {"C–Ga–C": [123], "C–Ga–allyl": [117, 119]}, "centre's_charge_e": {"intrinsic": 0.92, "Bader": 1.31}, "dipole_moment_D": 0.63, "highest_filled_level_eV": -6.39, "orbital_gap_eV": 5.79, "zero_point_energy_kJ_per_mol": 370.2, "entropy_at_298_K_J_per_mol_K": 420, "strongest_harmonic_infrared_bands_[cm⁻¹,km/mol]": [[554, 43], [586, 37], [775, 109], [906, 46], [1035, 65]], "atoms_Å": "Ga 0.000 0.000 0.000; C 1.240 0.134 1.552; C 2.357 0.715 0.773; C 3.221 0.038 0.009; H 0.897 0.787 2.351; H 1.464 -0.859 1.939; H 2.411 1.802 0.753; H 3.223 -1.047 -0.021; H 3.968 0.549 -0.583; C -0.880 1.617 -0.674; H -1.943 1.586 -0.418; H -0.457 2.524 -0.241; H -0.811 1.680 -1.762; C -0.162 -1.752 -0.863; H 0.738 -2.351 -0.715; H -0.355 -1.665 -1.933; H -0.998 -2.297 -0.417"}}, {"species": "GaMe2", "name": "dimethylgallium", "formula": "C2H6Ga", "spin": "doublet", "⟨S²⟩_in_ωB97M-V": 0.752, "starts_relaxed": {"by the learned potential": 16, "by DFT, until clearly higher": 1}, "in_PBE0-D3(BJ)": {"bonds_to_the_centre": [{"ligand": "Me", "count": 2, "distances_Å": {"Ga–C": 1.987}, "bond_order": 0.91, "relaxed_force_constant_N_per_m": 194, "ligand's_intrinsic_charge_e": -0.29}], "angles_degrees": {"C–Ga–C": [119]}, "centre's_charge_e": {"intrinsic": 0.59, "Bader": 0.81}, "centre's_intrinsic_spin_population": 0.76, "dipole_moment_D": 0.6, "highest_filled_level_eV": -4.92, "orbital_gap_eV": 3.0, "zero_point_energy_kJ_per_mol": 183.1, "entropy_at_298_K_J_per_mol_K": 323, "strongest_harmonic_infrared_bands_[cm⁻¹,km/mol]": [[501, 15], [542, 47], [774, 46], [3034, 21], [3117, 23]], "atoms_Å": "Ga 0.000 0.000 0.000; C -1.288 1.513 0.033; H -2.284 1.221 0.361; H -0.901 2.288 0.702; H -1.352 1.936 -0.973; C 1.880 0.365 -0.533; H 2.501 -0.528 -0.547; H 2.306 1.087 0.170; H 1.880 0.819 -1.527"}}, {"species": "allyl", "name": "allyl radical", "formula": "C3H5", "smiles": "[CH2]C=C", "spin": "doublet", "⟨S²⟩_in_ωB97M-V": 0.783}], "notes_on_the_results": {"doubts": ["The DFT code warned of allyl in CCSD(T) (reference not lowest), so that method's value is less sure."]}, "run_times": ["search over shapes, conformers and spins, with the learned potential OrbMol-v2, 3 runs (8 to 17 atoms): 24 to 98 s each on 4 vCPUs (AMD EPYC, Intel Xeon).", "PBE0-D3(BJ) relaxations and vibrations, in the DFT code (17 atoms): 216 s on 8 vCPUs (AMD EPYC).", "single points in four functionals, with PBE0's charges and bond orders, in the DFT code (17 atoms): 102 s on 8 vCPUs (AMD EPYC).", "PBE0-D3(BJ) relaxations and vibrations, in the DFT code, 2 runs (8 to 9 atoms): 36 to 87 s each on 4 vCPUs (AMD EPYC).", "single points in four functionals, with PBE0's charges and bond orders, in the DFT code, 2 runs (8 to 9 atoms): 14 to 61 s each on 4 vCPUs (AMD EPYC).", "CCSD(T) in a triple-zeta basis, and MP2 in a quadruple-zeta one, in the DFT code (17 atoms): 163 s on 16 vCPUs (AMD EPYC).", "CCSD(T) in a triple-zeta basis, and MP2 in a quadruple-zeta one, in the DFT code, 3 runs (8 to 9 atoms): 27 to 42 s each on 8 vCPUs (AMD EPYC).", "PBE0-D3(BJ) single points of the two unrelaxed fragments, in the DFT code (9 atoms): 8 s on 4 vCPUs (AMD EPYC)."]}